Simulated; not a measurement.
{"material": "amorphous SiO₂/largely crystalline HfO₂ with an oxide layer of 75% Rb and 25% Ti", "family": "dipole layers between amorphous silica and largely crystalline hafnia", "design": {"dopant": "Ti", "codopant": "Rb", "share": 75}, "added_cations_1e14_per_cm2": {"Rb": 5.44, "Ti": 1.81}, "method": "Learned potentials made this structure. NEP89 quenched the two films, and PET-MAD relaxed them, and then, with every mass set to 25 u, melted the middle of the stack at 5000 K, held it at 3200 K for 4.5 ps, cooled it to 1400 K in 9 ps and then to 100 K, and relaxed it. r²SCAN at 500 eV (PAW, Γ point, dipole correction) then relaxed it for up to 12 steps, towards 0.12 eV/Å. Atoms tagged 0 stayed where the potentials put them, and those tagged 2 moved as one body. The undoped stacks' and crystalline oxides' values were calculated beforehand in the DFT code, with the same PAW files. A threshold shift is the vacuum step of a blank, which is the same stack with a layer of HfO₂, less this stack's.", "check_against_measurements": "This method missed its check: for six elements, differences between mean shifts were 0.32 V off, where 0.25 was allowed and predicting no change gives 0.44. That supports a large change's direction, and not its size. The other quantities are unchecked. No measured shift was compared for Rb. Measured with Ti alone, in other stacks: about +0.25 V for 1 nm of its oxide (Maeng et al., Applied Physics Letters 96, 082905, 2010).", "limits": "There is no silicon channel, gate metal or fixed charge, and the layer was put at the interface by hand. The potentials have no explicit long-range electrostatics. PET-MAD's energies favour large dipoles more than r²SCAN's do, so it probably exaggerates differences between layers. The slab's free faces can set its gap. The melt's height is fixed by an assumed volume for each oxide, which the added thickness mostly repeats.", "note": "This is one small glass. Its step scatters from glass to glass by 0.6 to 1.2 V, depending on the layer, so only the mean of many is a prediction. A state's shares are as the DFT code divides it among the atoms, and another division would give other shares.", "zero_of_the_shifts": "The blank only adds HfO₂ to HfO₂, which should shift nothing, yet its vacuum step lies 0.26 ± 0.05 V from that of the stack with no layer, for an unknown cause. So the zero of these shifts is unsure by about that much, and those from the blank were mostly more negative than the measured ones.", "threshold_shift_of_all_cells_V": {"mean": -1.564, "standard_error": 0.106, "cells": 126, "mean_from_the_stack_with_no_layer": -1.302}, "r2SCAN": {"vacuum_step_hafnia_less_silica_eV": -0.659, "slab_gap_eV": 2.362, "highest_filled_state_shares": {"O": 0.93, "Si": 0.05, "Hf": 0.0, "Ti": 0.0, "Rb": 0.02}, "lowest_empty_state_shares": {"O": 0.19, "Si": 0.01, "Hf": 0.01, "Ti": 0.78, "Rb": 0.0}, "threshold_shift_V": -0.885, "largest_force_left_eV_per_angstrom": 0.103, "dopants": {"Rb": {"effective_coordination_number": 6.55, "oxygen_bond_angstrom": 2.935, "share_of_its_oxygens_on_Si": 0.75, "share_of_its_oxygens_on_Hf": 0.31}, "Ti": {"effective_coordination_number": 4.65, "oxygen_bond_angstrom": 1.897, "share_of_its_oxygens_on_Si": 0.56, "share_of_its_oxygens_on_Hf": 0.44}}, "Si_O_Si_bridges": 45, "oxygens_on_one_Si": 8, "O_O_bonds": 0}, "structure_from_the_learned_potentials": {"cell_angstrom": [10.5, 10.5, 29.0], "elements": "O Si Si Si O O O Si O O O O O O O Si O O Si Si O O Si O O Si O O Si O Si O Si O Si O O O Si O O O O O Si Si O O O Si O O O O Si O O Si O O O O O Si O Si O Si Si Si O O O O O Hf O Hf O O Hf Hf Hf Hf Hf O O O Hf O O O O Hf O Hf O O O O O O O O O O O O O Hf O Hf Hf O Hf Hf O O O O Hf Hf O O O Hf O O Hf O Hf Hf Hf O O O Hf O O O O Hf O O O Ti Ti Rb O O O Rb O O O Rb Rb Rb Rb", "tags": "111010100110101011000100100011101000011111101111011010101000010100111010111121111111212121222221221212221222122122211111211122211122221122122121111111111111111", "positions_angstrom": [[0.727, 6.872, 13.42], [7.31, 9.662, 10.17], [2.301, 6.568, 13.625], [6.634, 8.382, 7.318], [5.367, 3.815, 16.386], [3.826, 2.789, 8.632], [8.803, 10.326, 10.039], [9.465, 2.589, 8.085], [0.504, 2.255, 7.622], [8.833, 5.348, 13.078], [1.472, 8.529, 9.805], [0.215, 10.23, 7.579], [7.088, 8.522, 11.304], [9.564, 5.928, 5.898], [6.185, 0.305, 10.43], [0.152, 10.073, 5.944], [0.336, 4.971, 11.893], [6.671, 2.912, 10.312], [8.408, 1.641, 5.649], [4.251, 2.934, 7.093], [5.741, 6.997, 7.319], [8.468, 10.035, 12.714], [5.97, 5.375, 7.24], [7.142, 5.053, 6.177], [6.834, 5.307, 11.424], [5.689, 0.572, 5.911], [8.088, 7.968, 6.774], [10.138, 7.206, 8.208], [9.785, 1.088, 10.384], [2.776, 5.8, 12.258], [6.21, 4.447, 10.227], [8.391, 1.663, 7.283], [3.745, 3.184, 10.217], [6.766, 9.087, 8.76], [2.854, 0.858, 5.956], [1.548, 0.157, 5.284], [4.211, 0.313, 5.241], [0.831, 0.861, 9.822], [0.546, 7.281, 9.601], [6.477, 6.157, 15.906], [4.595, 4.559, 10.41], [9.085, 7.762, 13.071], [2.278, 3.572, 10.766], [4.683, 4.481, 6.794], [9.94, 6.436, 12.385], [7.67, 8.559, 12.881], [6.607, 4.394, 14.046], [9.263, 2.415, 9.645], [3.076, 2.492, 6.031], [6.621, 4.57, 15.7], [1.58, 5.933, 9.761], [6.43, 4.784, 8.676], [9.976, 7.083, 10.855], [9.149, 4.119, 7.689], [7.223, 5.497, 13.005], [2.651, 0.53, 7.566], [3.088, 7.961, 14.018], [9.586, 7.378, 6.675], [9.504, 0.503, 5.25], [8.792, 3.213, 5.25], [6.974, 1.133, 5.06], [4.421, 2.041, 11.197], [6.045, 9.573, 6.405], [6.041, 1.707, 11.176], [5.433, 1.809, 6.947], [8.686, 4.574, 6.195], [9.71, 1.508, 11.947], [8.437, 1.104, 12.993], [1.729, 5.078, 11.127], [1.196, 0.878, 8.2], [8.782, 1.614, 14.427], [10.424, 8.464, 5.778], [10.419, 4.762, 18.064], [8.617, 4.795, 19.785], [1.444, 2.124, 20.352], [8.158, 8.358, 18.642], [10.159, 1.288, 22.125], [3.172, 5.872, 19.865], [6.679, 3.679, 18.839], [8.472, 7.247, 20.327], [4.725, 3.293, 18.23], [10.204, 6.061, 19.771], [10.108, 0.956, 19.938], [6.778, 1.063, 19.172], [6.659, 5.067, 23.513], [1.515, 7.387, 20.227], [4.911, 9.019, 23.878], [4.694, 7.326, 20.303], [4.911, 7.651, 22.408], [4.863, 1.891, 20.275], [3.155, 3.816, 21.928], [6.659, 6.534, 22.119], [10.163, 3.816, 21.931], [10.159, 5.065, 23.516], [3.157, 1.287, 22.122], [8.612, 3.421, 18.133], [4.906, 3.77, 23.878], [1.412, 9.015, 23.879], [6.605, 6.849, 18.597], [10.158, 6.535, 22.123], [4.826, 4.749, 19.922], [1.411, 3.769, 23.89], [1.408, 0.958, 23.94], [8.409, 0.962, 23.939], [3.537, 9.601, 18.894], [8.406, 6.213, 23.937], [6.666, 3.814, 21.93], [4.91, 0.96, 23.932], [1.735, 8.573, 16.491], [4.91, 2.401, 22.407], [6.667, 9.064, 21.924], [1.392, 3.487, 18.747], [1.409, 7.65, 22.405], [1.408, 6.212, 23.937], [8.41, 7.652, 22.405], [1.633, 8.547, 18.572], [7.865, 1.618, 17.652], [2.471, 5.923, 15.145], [3.177, 7.121, 18.094], [1.197, 10.284, 19.385], [10.159, 10.312, 23.511], [3.145, 0.881, 19.759], [10.338, 2.166, 18.316], [7.82, 8.42, 16.613], [3.161, 6.536, 22.123], [6.662, 10.316, 23.509], [10.161, 9.065, 21.924], [8.4, 2.062, 20.267], [6.722, 5.429, 20.066], [6.422, 9.544, 18.941], [1.408, 2.403, 22.414], [8.411, 2.405, 22.412], [3.158, 10.312, 23.509], [8.414, 3.77, 23.889], [3.017, 4.558, 18.231], [10.18, 7.641, 18.377], [3.158, 5.064, 23.514], [6.663, 1.286, 22.12], [5.284, 1.388, 17.913], [4.911, 6.212, 23.94], [8.413, 9.019, 23.881], [4.986, 8.21, 18.534], [3.158, 9.064, 21.922], [2.846, 2.074, 18.227], [6.738, 9.187, 14.157], [6.502, 7.904, 15.446], [3.082, 7.572, 15.897], [9.846, 6.466, 15.838], [6.914, 1.655, 12.539], [1.372, 4.912, 20.196], [6.742, 7.0, 13.43], [9.798, 0.08, 16.279], [8.073, 4.17, 16.342], [4.842, 8.273, 16.35], [8.876, 10.117, 19.203], [0.991, 9.552, 12.276], [4.086, 7.776, 10.151], [0.172, 3.418, 14.116], [6.04, 1.213, 15.311]]}, "structure_after_r2SCAN": {"cell_angstrom": [10.5, 10.5, 29.0], "elements": "O Si Si Si O O O Si O O O O O O O Si O O Si Si O O Si O O Si O O Si O Si O Si O Si O O O Si O O O O O Si Si O O O Si O O O O Si O O Si O O O O O Si O Si O Si Si Si O O O O O Hf O Hf O O Hf Hf Hf Hf Hf O O O Hf O O O O Hf O Hf O O O O O O O O O O O O O Hf O Hf Hf O Hf Hf O O O O Hf Hf O O O Hf O O Hf O Hf Hf Hf O O O Hf O O O O Hf O O O Ti Ti Rb O O O Rb O O O Rb Rb Rb Rb", "tags": "111010100110101011000100100011101000011111101111011010101000010100111010111121111111212121222221221212221222122122211111211122211122221122122121111111111111111", "positions_angstrom": [[0.503, 6.728, 13.246], [7.302, 9.781, 10.111], [2.062, 6.395, 13.503], [6.634, 8.382, 7.318], [4.751, 3.643, 16.032], [3.826, 2.789, 8.632], [8.87, 10.241, 10.089], [9.465, 2.589, 8.085], [0.504, 2.255, 7.622], [8.582, 5.255, 12.939], [1.416, 8.368, 9.982], [0.215, 10.23, 7.579], [6.949, 8.855, 11.389], [9.564, 5.928, 5.898], [6.357, 0.601, 10.118], [0.152, 10.073, 5.944], [0.127, 4.783, 11.771], [6.775, 3.182, 10.584], [8.408, 1.641, 5.649], [4.251, 2.934, 7.093], [5.741, 6.997, 7.319], [8.532, 10.031, 13.174], [5.97, 5.375, 7.24], [7.142, 5.053, 6.177], [6.598, 5.682, 11.314], [5.689, 0.572, 5.911], [8.088, 7.968, 6.774], [10.138, 7.206, 8.208], [9.823, 1.035, 10.388], [2.576, 5.579, 12.19], [6.128, 4.6, 10.234], [8.391, 1.663, 7.283], [3.722, 3.169, 10.206], [6.766, 9.087, 8.76], [2.854, 0.858, 5.956], [1.548, 0.157, 5.284], [4.211, 0.313, 5.241], [0.864, 0.825, 9.82], [0.476, 7.166, 9.615], [5.325, 6.129, 15.549], [4.507, 4.582, 10.366], [8.893, 7.697, 12.865], [2.213, 3.428, 10.718], [4.683, 4.481, 6.794], [9.718, 6.295, 12.24], [7.564, 8.649, 12.929], [6.184, 4.44, 13.79], [9.261, 2.345, 9.642], [3.076, 2.492, 6.031], [5.892, 4.625, 15.431], [1.445, 5.774, 9.694], [6.43, 4.784, 8.676], [9.776, 6.895, 10.713], [9.149, 4.119, 7.689], [6.991, 5.551, 12.905], [2.651, 0.53, 7.566], [2.889, 7.757, 13.859], [9.586, 7.378, 6.675], [9.504, 0.503, 5.25], [8.792, 3.213, 5.25], [6.974, 1.133, 5.06], [4.501, 2.078, 11.168], [6.045, 9.573, 6.405], [6.134, 1.815, 11.134], [5.433, 1.809, 6.947], [8.686, 4.574, 6.195], [9.735, 1.393, 11.96], [8.48, 1.142, 13.065], [1.542, 4.896, 11.046], [1.196, 0.878, 8.2], [8.814, 1.899, 14.389], [10.424, 8.464, 5.778], [9.855, 4.603, 17.755], [8.035, 4.596, 19.466], [0.859, 1.918, 20.053], [7.641, 8.157, 18.373], [9.582, 1.035, 21.827], [2.61, 5.664, 19.568], [6.09, 3.45, 18.546], [7.932, 7.047, 20.034], [4.129, 3.114, 17.889], [9.639, 5.857, 19.466], [9.523, 0.788, 19.606], [6.198, 0.933, 18.809], [6.082, 4.814, 23.216], [0.972, 7.172, 19.916], [4.333, 8.766, 23.58], [4.139, 7.083, 20.037], [4.333, 7.398, 22.11], [4.297, 1.649, 19.96], [2.577, 3.564, 21.63], [6.081, 6.282, 21.821], [9.585, 3.563, 21.633], [9.581, 4.812, 23.219], [2.579, 1.034, 21.825], [8.007, 3.318, 17.754], [4.328, 3.517, 23.58], [0.834, 8.763, 23.582], [6.041, 6.668, 18.342], [9.58, 6.282, 21.826], [4.241, 4.516, 19.61], [0.833, 3.516, 23.592], [0.83, 0.705, 23.642], [7.831, 0.709, 23.641], [2.977, 9.394, 18.711], [7.828, 5.961, 23.639], [6.088, 3.561, 21.633], [4.332, 0.707, 23.634], [1.315, 8.392, 16.222], [4.332, 2.148, 22.109], [6.089, 8.811, 21.627], [0.808, 3.301, 18.465], [0.831, 7.397, 22.107], [0.83, 5.959, 23.64], [7.832, 7.4, 22.108], [1.1, 8.365, 18.29], [7.299, 1.506, 17.283], [2.13, 5.747, 15.01], [2.71, 6.938, 17.806], [0.624, 10.11, 19.032], [9.581, 10.06, 23.213], [2.554, 0.691, 19.484], [9.742, 2.024, 18.015], [7.354, 8.059, 16.35], [2.583, 6.283, 21.825], [6.084, 10.063, 23.212], [9.584, 8.812, 21.626], [7.803, 1.822, 19.973], [6.128, 5.21, 19.774], [5.924, 9.394, 18.641], [0.831, 2.15, 22.116], [7.833, 2.152, 22.114], [2.58, 10.059, 23.212], [7.836, 3.517, 23.591], [2.417, 4.388, 17.916], [9.655, 7.453, 18.092], [2.58, 4.812, 23.217], [6.085, 1.034, 21.822], [4.708, 1.227, 17.55], [4.333, 5.96, 23.642], [7.835, 8.766, 23.583], [4.477, 8.074, 18.325], [2.581, 8.811, 21.625], [2.279, 1.899, 17.947], [6.413, 9.217, 14.049], [5.963, 7.86, 15.224], [2.742, 7.401, 15.783], [9.482, 6.296, 15.563], [6.95, 1.493, 12.489], [0.797, 4.702, 19.917], [6.626, 7.032, 13.473], [9.286, -0.136, 16.03], [7.32, 4.396, 16.189], [4.363, 8.388, 16.204], [8.372, 9.936, 18.798], [0.792, 9.389, 12.401], [4.025, 7.669, 10.392], [0.534, 3.27, 14.028], [5.619, 1.182, 14.999]]}, "run_times": ["melt and quench of 2 cells with the learned potential PET-MAD, 64 runs (159 atoms): 2,963 to 5,869 s each on 4 vCPUs (AMD EPYC, Intel Xeon).", "r²SCAN relaxation, 126 runs (159 atoms): 98 to 1,283 s each on 16 vCPUs (AMD EPYC, Intel Xeon).", "HSE06 single point, 4 runs (159 atoms): 597 to 708 s each on 16 vCPUs (AMD EPYC)."]}